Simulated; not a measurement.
{"guest": "Br", "face": "PtSi(011)", "about": "Br in place of Pt, from the face inwards. That bears on whether it gathers at the face of a growing film of PtSi, or is buried in it. The face was cut from the crystal with a = 5.66, b = 3.63, c = 5.97 Å, with Si outermost.", "method": "Plane-wave PAW DFT in VASP 6.6.1, with its usual datasets at 450 eV. rev-vdW-DF2 made the structures, from the proposals of the learned potential PET-MAD. RPBE, BEEF-vdW and r²SCAN+rVV10 are single points on those, with all lengths scaled to each one's own lattice. The face is an ideal one, in a small cell with no other defect, and energies are electronic unless they say otherwise. The slab is Pt32Si32, 11.3 Å thick with its lowest 20 atoms held, in a cell of 0.79 nm² by 24.9 Å. Its k-mesh is 3×3 for structures and 4×4 shifted for energies, which are extrapolated from a Gaussian smearing of 0.2 eV, and have a dipole correction. The slab's runs have no spin, and each state was tested for a magnet from one start in rev-vdW-DF2. As the clean slab relaxed, an atom moved by 0.34 Å from the ideal cut. Against rev-vdW-DF2's, lengths are +0.7% in RPBE, +0.5% in BEEF-vdW, -0.5% in r²SCAN+rVV10. The guest is counted from HBr less ½ H2, in the gas, and the atom that it replaces from solid Pt, which needn't be in equilibrium with this compound.", "search": "One Pt atom was replaced in each of 2 of its planes. At each site, PET-MAD relaxed 32 starts up to 1.5 Å off the site, and DFT the lowest one or two that stayed within 2.4 Å of it and left the other atoms on theirs. Any structure in which whole planes of the film had slid was set aside, even if lower, since these values are for the unfaulted film. The guest may be lower between the atoms, on top of the face, or where a neighbour has filled the site, none of which is sought here, and nor is any barrier.", "known_errors": ["Our check against measurements, mostly quoted ones, had only lone atoms in pure metals, with no halogen and only two on a lattice site. It added the interstitials' zero-point energies. For the deepest H's energy against the enthalpy of solution in the bulk, in 14 cases (H), rev-vdW-DF2 was off by a mean 0.11 eV (24% of their mean size), and by 21% in the changes between them, which met our mark. The first figure is 42% in RPBE, 52% in BEEF-vdW and 23% in r²SCAN+rVV10. For the face's state against the deepest, beside the enthalpy of segregation, in 15 cases (C, S, Si and H), rev-vdW-DF2 was off by a mean 0.29 eV (23% of their mean size), and by 56% in the changes between them, which missed our mark. The first figure is 25% in RPBE, 25% in BEEF-vdW and 30% in r²SCAN+rVV10. Those on a lattice site were off by 0.70 eV (50%) and 0.75 eV (79%), against measurements that we had marked beforehand as weak.", "In random samples, the differences between a case's states and tops moved by a mean 0.01 eV (1% of their mean size) and at most 0.10 eV, in 174 cases, with two more k-points each way in rev-vdW-DF2. Lone atoms' formation energies then moved by a mean 0.01 eV (1% of their mean size) and at most 0.14 eV, in 171 cases. The Bader charges' grid wasn't tested.", "Our DFT code, a second code with its own datasets, differed on the energies between states and tops by a mean 0.02 eV (1% of their mean size) and at most 0.14 eV, in 122 cases, and in r²SCAN+rVV10 by a mean 0.02 eV (1% of their mean size) and at most 0.15 eV, in 122 cases. It didn't repeat the formation energies.", "On lattice sites, a larger slab moved those differences in rev-vdW-DF2 by a mean 0.11 eV (13% of their mean size) and at most 0.53 eV, in 18 cases, and the formation energies by a mean 0.09 eV (5% of their mean size) and at most 0.59 eV, in 20 cases.", "Between the atoms, a larger slab moved those differences in rev-vdW-DF2 by a mean 0.08 eV (4% of their mean size) and at most 0.37 eV, in 9 cases, and the formation energies by a mean 0.05 eV (4% of their mean size) and at most 0.20 eV, in 9 cases.", "With three times the starts, on the same potential, 1 of 119 states and 1 of 15 tops were new or over 0.05 eV lower."], "sites": [{"site_under_the_outermost_atoms_Å": 1.0, "outcome": "No minimum was found with the guest on that site. DFT's starts ended 2 with the guest over 2.4 Å from the site."}, {"site_under_the_outermost_atoms_Å": 4.0, "the_guest_lies": "in the site", "formation_energy_eV": {"rev-vdW-DF2": 5.09, "RPBE": 5.65, "BEEF-vdW": 5.3, "r²SCAN+rVV10": 5.78, "range": "0.69 eV, 13% of their mean size", "signs": "agree"}, "in_rev-vdW-DF2": {"move_off_the_site_Å": 0.65, "height_over_the_clean_face's_outermost_atoms_Å": -4.2, "nearest_neighbours_Å": {"Si": [2.44, 2.5, 2.52, 2.79], "Pt": [2.68]}, "bader_charge_e": -0.55, "largest_move_of_a_film_atom_Å": 0.46, "it_and_its_neighbours_Å": "Br 0.00 0.00 -4.20; Si 0.22 0.70 -6.53; Si 1.97 -0.49 -2.73; Si 0.33 -2.31 -5.15; Pt 1.69 2.03 -3.73; Si -0.70 2.32 -2.81"}}], "doubts": ["Some of these results are doubtful; see the notes after them."], "notes_on_the_results": {"doubts": ["The state at 4.0 Å isn't the lowest that was found. A structure with one of the film's atoms moved by over 1.5 Å lies 1.10 eV lower, in rev-vdW-DF2 on the structures' mesh, and such structures weren't sought for themselves."]}, "run_times": ["rev-vdW-DF2 single points on a crystal at several volumes in VASP, 2 runs (1 to 8 atoms): 353 to 790 s each on 16 vCPUs (AMD EPYC, Intel Xeon).", "RPBE single points on a crystal at several volumes in VASP, 2 runs (1 to 8 atoms): 21 to 208 s each on 16 vCPUs (AMD EPYC).", "BEEF-vdW single points on a crystal at several volumes in VASP, 2 runs (1 to 8 atoms): 467 to 862 s each on 16 vCPUs (AMD EPYC).", "r²SCAN+rVV10 single points on a crystal at several volumes in VASP, 2 runs (1 to 8 atoms): 132 to 845 s each on 16 vCPUs (AMD EPYC).", "a search with the learned potential PET-MAD, 3 runs (64 atoms): 73 to 93 s each on 16 vCPUs (AMD EPYC).", "rev-vdW-DF2 relaxation of a slab in VASP, with the learned potential PET-MAD choosing the steps, 7 runs (64 atoms): 741 to 2,573 s each on 16 vCPUs (AMD EPYC, Intel Xeon).", "rev-vdW-DF2 single point on a slab in VASP, with Bader's charges by critic2, 3 runs (64 atoms): 338 to 485 s each on 16 vCPUs (AMD EPYC).", "RPBE, BEEF-vdW and r²SCAN+rVV10 single points on a slab in VASP, 2 runs (64 atoms): 1,931 to 2,490 s each on 16 vCPUs (AMD EPYC, Intel Xeon).", "rev-vdW-DF2 test for spin in VASP, 2 runs (64 atoms): 1,245 to 3,397 s each on 16 vCPUs (AMD EPYC).", "rev-vdW-DF2 relaxation of a molecule, and its single points in four functionals, in VASP, 2 runs (2 atoms): 132 to 145 s each on 16 vCPUs (AMD EPYC)."]}